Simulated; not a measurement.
{"formula": "Ta3Au", "space_group": "Pm-3n", "property": "surface energy and work function", "of": {"face": "(1 1 0)", "terminations": ["Au, with Ta at 0.92 Å beneath it as cut", "Ta, with Ta at 0.92 Å and Ta at 1.84 Å beneath it as cut"]}, "method": {"name": "r²SCAN on a slab", "program": "dft", "known_error": "In our r²SCAN tests, work functions were 0.2 eV too low on average and up to 0.7 (37 faces of 16 crystals), and five elements' mean surface energies within 21% of measurement; compounds' are untested."}, "notes": ["The surface stress is rough: in our test on one face of a metal, it went from 0.8 to 1.9 N/m with the mesh and the thickness.", "The slab's two sides differ, so its energy and stress are their means, and any pair of numbers is in the order of the terminations.", "The slab is bare and stoichiometric. A learned potential (PET-OMat) chose its cut and starting positions, from which r²SCAN relaxed it, with its middle held. A reconstruction may have been missed, and no other thickness was tried.", "The values leave out spin–orbit coupling."], "caution": "The crystal's structure or ground state is in some doubt; see the notes after the results.", "values": {"mean_surface_energy_J_per_m2": 2.7, "work_function_eV": [4.86, 3.64], "mean_tensile_surface_stress_averaged_over_directions_N_per_m": 2.3, "outer_atoms_move_out_from_slab_middle_A": [{"Au": -0.2}, {"Ta": -0.21}]}, "structure": {"cell": {"a": 5.21}, "sites": [["Ta", "6c", 0.25, 0, 0.5], ["Au", "2a", 0, 0, 0]], "relaxed_in": "r²SCAN", "starting_structure": "a measured one from the Crystallography Open Database", "slab": {"atoms": 24, "thickness_A": 11.1, "surface_cell": {"a": 5.21, "b": 7.37, "gamma": 90.0}}}, "ground_state": {"method": "r²SCAN", "program": "dft", "energy_above_hull_meV_per_atom": 54, "magnetic_order": "ferromagnetic", "kind_of_order_is_decided_in_this_method": false}, "notes_on_the_results": {"notes": ["The slab loses the crystal's weak moments, of up to 0.07 μB, so its energy is counted from the crystal without them.", "The cut breaks 31.3 Ta–Au (2.91 Å) and 26.0 Ta–Ta (2.61 to 3.19 Å) bonds per nm², for the two new faces together.", "Another cut of this face gives 2.63 J/m².", "The remaining notes are on the crystal's structure and ground state.", "The magnetic order is undecided, since the lowest states are too close to rank with confidence. DFT often gives a metal weak moments that the real one lacks, so this one's may not be real."]}, "run_times": {"this_property": ["The learned potential PET-OMat, first guess at the structure, which DFT may not use (8 atoms): 9 s on 4 vCPUs (Intel Xeon).", "The learned potential PET-OMat, screening and relaxations of candidate slabs, 4 runs (at most 96 atoms): from 36 s (1 face) to 2.4 min (8 faces) on 16 vCPUs, summing to 4.3 min.", "r²SCAN relaxation in a fixed cell, 10 runs (spin-polarised, cell with vacuum): from 3.2 min (16 atoms, 49 k-points, 5 steps) to 21 min (32 atoms, 25 k-points, 6 steps) on 16 vCPUs, summing to 2.0 h.", "r²SCAN single point, 9 runs: from 58 s (24 atoms, 88 k-points, cell with vacuum) to 6.9 min (32 atoms, 64 k-points, spin-polarised, cell with vacuum) on 16 vCPUs (AMD EPYC), summing to 22 min.", "r²SCAN single point, 6 runs (8 atoms): from 48 s (1,584 k-points) to 5.5 min (1,584 k-points, spin-polarised) on 4 vCPUs (AMD EPYC), summing to 16 min.", "Together these used 40 vCPU-hours.", "These runs were for 5 cuts of its faces together."]}}